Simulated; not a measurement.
{"formula": "AgCd2GaS4", "space_group": "Pmn2_1", "property": "point defect", "of": {"defect": "Ag vacancy"}, "method": {"name": "r²SCAN supercell at one k-point, searched from several starting structures in PBEsol, corrected for its size, and set against HSE06's band edges", "program": "VASP 6.6.1, with our DFT code for the band edges and the permittivity, and pydefect 0.10.1 for the correction", "known_error": "This sort of defect wasn't checked systematically, but donors' levels deeper than 0.1 eV were 0.4 eV from measured ones on average, and anion vacancies' 0.6 eV, and localised holes were up to 0.8 eV too deep; formation energies were 0.5 eV off for Schottky and Frenkel pairs, nearly all in halides, and a like calculation of neutral oxygen vacancies was 0.8 eV off."}, "notes": ["Charges from +1 to −1 were calculated, in a supercell of 48 atoms whose images lie 9.6 Å apart. There, at one mean-value k-point, away from Γ, VASP relaxed eight defect structures with PBEsol, and then, with r²SCAN, the best at each charge that the defect held. A relaxation stops, often at its first step in the second functional, once it is predicted to gain under 4 meV more in the first or 8 meV in the second, and that gain is counted. One that runs out of steps may have up to 50 meV left. The size correction (after Kumagai and Oba) uses a static permittivity of 8.8 to 9.2 by axis.", "Only the nearest neighbours are listed, so longer bonds may be left out.", "The remaining notes are on the crystal's structure and ground state.", "r²SCAN puts Cu's and Ag's filled d levels too high, so such a compound's gap is typically 0.6 to 1.1 eV too narrow, and can close."], "caution": "Some of these results are doubtful; see the notes after them.", "values": {"host_band_gap_eV": 2.22, "stable_charges": [0, -1], "further_charges_may_be_stable": true, "transition_levels": [{"charges": "0/-1", "above_valence_band_eV": 0.31, "below_conduction_band_eV": 1.91, "kind": "hole localised at the defect"}], "formation_energy_with_fermi_level_at_valence_band_top_eV": {"+1": 1.33, "0": 1.28, "-1": 1.59}, "formation_energy_with_fermi_level_in_mid_gap_eV": 0.48, "growth_for_these_energies": {"favours_the_defect": "most", "chemical_potentials_from_elements_at_0_K_eV": {"Ag": -0.39}, "in_equilibrium_with": ["elemental S", "solid CdS from the Materials Project", "solid CdGa₂S₄ from the Materials Project"]}, "opposite_growth": {"chemical_potentials_from_elements_at_0_K_eV": {"Ag": 0.0}, "in_equilibrium_with": ["elemental Ag"], "adds_to_formation_energy_eV": 0.39}, "unpaired_electrons": {"0": 1, "-1": 0}}, "structure": {"cell": {"a": 8.178, "b": 6.926, "c": 6.631}, "sites": [["Ag", "2a", 0, 0.1596, 0], ["Cd", "4b", 0.2472, 0.3239, 0.496], ["Ga", "2a", 0, 0.8228, 0.4998], ["S", "2a", 0, 0.1338, 0.6146], ["S", "2a", 0, 0.8201, 0.1557], ["S", "4b", 0.2324, 0.6749, 0.6125]], "relaxed_in": "r²SCAN", "starting_structure": "a measured one from the Crystallography Open Database"}, "ground_state": {"method": "r²SCAN", "program": "our DFT code", "energy_above_hull_meV_per_atom": 0, "magnetic_order": "none"}, "notes_on_the_results": {"notes": ["Aligned by the mean electrostatic potential, HSE06's valence-band top lies 0.45 eV below r²SCAN's, and its conduction-band bottom 0.21 eV above r²SCAN's, whose gap is 1.57 eV with the supercell's settings. Unless it is said below, a deep level stays put while those edges move, so its depth changes by that edge's shift.", "At the level (0/−1) the hole is localised on and around one Ag (one with 4 S neighbours). Its energy is taken from the orbital that it empties, in the distorted cell with that orbital filled, since r²SCAN would spread it out, and moves with the valence-band top from r²SCAN to HSE06. In our tests holes that spread this far over their neighbours came out 0.2 to 0.3 eV too deep in a cell of the usual size. It isn't known whether the defect can turn positive, since no starting structure put a second hole into the first one's distortion.", "At a charge of −1, its 4 nearest S (at first 2.57 Å away) move about 0.05 Å inwards. At a charge of 0 the defect has the localised hole. 33% of its orbital is on one Ag, with 28% in all on two S nearby. The Ag's 4 bonds to S, of 2.56 to 2.60 Å, change by between −0.07 and +0.02 Å.", "At a charge of +1 it or the atoms near it can rearrange, but the best such structure that was found misses being stable by 0.05 eV where it comes nearest: one S atom nearby moves 1.0 Å towards the site, and then has 1 S at 2.11 Å and 1 Ga at 2.41 Å, while one other S atom moves 1.0 Å.", "The following capture's numbers are only for information, and aren't settled, since the carrier is loosely trapped, and in GaN such a one's emission came out 0.8 eV too low. At a charge of 0 the defect can capture an electron from the conduction-band bottom, which frees 1.91 eV. The atoms then move, by 1.8 amu^½ Å in mass-weighted distance, and give 0.19 eV to phonons, so the emission peaks at 1.72 eV. Of that relaxation, 0.09 eV is the correction for the cell's size, mostly for the ions' polarisation beyond it. The motion and its forces are only those within the cell. By the forces that set off that motion, the phonons' mean energy is 30 meV, and so the Huang–Rhys factor is 6.4. That makes the band 0.18 eV wide at half its height in the cold, and 0.25 eV at 300 K. The two states' parabolas cross 3.9 eV up, which is the classical barrier to capture without light. Any error in HSE06's gap passes into these energies.", "With the Fermi level less than 0.63 eV below the conduction-band bottom its energy is below zero, so it would form until it had pushed the Fermi level back."]}, "run_times": {"this_property": ["Our DFT code, r²SCAN single point (16 atoms, 36 k-points): 11 s on 4 vCPUs (AMD EPYC).", "Our DFT code, HSE06 single point (16 atoms, 36 k-points): 1.9 min on 16 vCPUs (AMD EPYC).", "Our DFT code, r²SCAN single point with band energies (16 atoms, 54 k-points, bands at 4 k-points): 26 s on 4 vCPUs (AMD EPYC).", "Our DFT code, r²SCAN DFPT Γ-point phonons, permittivity and Born charges with their ground state (16 atoms, 48 k-points, 180-point k-mesh for the density and further k-points of its own for the field's response): 3.2 min on 16 vCPUs (AMD EPYC).", "pydefect, finite-size charge corrections, 15 runs: 2 to 4 s each on 4 vCPUs, summing to 41 s.", "Its runs, timed or not, include those on the perfect crystal, and any on an element, but not those behind its hull of competing phases."]}}